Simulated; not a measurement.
{"formula": "La2HCl3", "space_group": "C2/m", "property": "relaxed structure and formation energy", "method": {"name": "r²SCAN+rVV10", "program": "dft"}, "notes": ["The hull is built from a list of measured and predicted phases of these elements, in the same method. Most of those were relaxed by a learned potential and then loosely by DFT, which in a few left the potential's cell as it was.", "A label such as La1 counts that element's sites, in the structure's order.", "The formation energy is relative to double hcp La, H₂ molecules and Cl₂ molecules.", "Our list of phases has no other structure of this formula, so none was compared.", "r²SCAN+rVV10 can choose the wrong magnetic order, or give one to a crystal that really has none."], "caution": "Some of these results are doubtful; see the notes after them.", "structure": {"cell": {"a": 16.161, "b": 4.063, "c": 10.501, "beta": 117.3}, "sites": [["La", "4i", 0.1047, 0, 0.4602], ["La", "4i", 0.3617, 0, 0.202], ["H", "4i", 0.065, 0, 0.6556], ["Cl", "4i", 0.1581, 0, 0.0084], ["Cl", "4i", 0.2604, 0, 0.3732], ["Cl", "4i", 0.4499, 0, 0.7598]], "relaxed_in": "r²SCAN+rVV10", "before_relaxation": {"source": "a calculated one from the Alexandria database", "space_group": "C2/m", "cell": {"a": 16.386, "b": 4.135, "c": 10.712, "beta": 118.35}, "sites": [["La", "4i", 0.1042, 0, 0.4596], ["La", "4i", 0.3629, 0, 0.2062], ["H", "4i", 0.0682, 0, 0.6541], ["Cl", "4i", 0.1602, 0, 0.0012], ["Cl", "4i", 0.2633, 0, 0.3739], ["Cl", "4i", 0.4508, 0, 0.7534]]}}, "values": {"formation_energy_eV_per_atom": -2.081, "energy_above_hull_meV_per_atom": 45, "cohesive_energy_eV_per_atom": 4.54, "band_gap_eV": 0.4, "gap_is_direct": true, "least_direct_gap_eV": 0.4, "density_g_per_cm3": 4.18, "volume_Å3_per_atom": 25.53, "magnetic_order": "antiferromagnetic", "kind_of_order_is_decided_in_this_method": true, "net_moment_μB_per_formula_unit": 0.0, "dimensions_of_bonding": 3, "is_polar": false, "nearest_neighbours_Å": {"La–H": 2.42, "La–Cl": 2.88}, "neighbours": {"La1": "2 H at 2.42 and 2.44 Å (75° apart) and 5 Cl (2 at 2.89, 2 at 2.91 and 1 at 3.04 Å)", "La2": "2 H at 2.48 Å (110° apart) and 5 Cl at 2.88 to 2.97 Å", "H": "4 La (1 at 2.42, 1 at 2.44 and 2 at 2.48 Å)", "Cl1": "3 La (2 at 2.91 and 1 at 2.97 Å)", "Cl2": "4 La (2 at 2.91, 1 at 2.94 and 1 at 3.04 Å)", "Cl3": "3 La (1 at 2.88 and 2 at 2.89 Å)"}, "shortest_distances_of_other_pairs_Å": {"La–La": 3.84}, "lowest_mixture_of_other_formulas": [{"formula": "LaHCl", "space_group": "R-3m", "share_of_atoms": 0.5, "formation_energy_eV_per_atom": -1.687, "structure_is_by_analogy": true}, {"formula": "LaCl3", "space_group": "P6_3/m", "share_of_atoms": 0.333, "formation_energy_eV_per_atom": -2.871, "structure_is_from": "the Materials Project"}, {"formula": "LaCl", "space_group": "P6_3/mmc", "share_of_atoms": 0.167, "formation_energy_eV_per_atom": -1.954, "structure_is_by_analogy": true}], "energy_above_that_mixture_meV_per_atom": 45}, "notes_on_the_results": {"notes": ["DFT reaches this structure both by itself and after a learned potential has taken the relaxation's first steps. No distortion of lower symmetry was looked for, except any that an order of spins or orbitals brings, so the crystal may be unstable against one.", "Through its 2 H and 5 Cl, La1 shares edges with 9 La, and a corner with 1 La. Through its 2 H and 5 Cl, La2 shares edges with 8 La, and a corner with 1 La.", "The band gap is direct, at the zone-boundary point k = (0, 0, 0.5). Here k is in the reciprocal axes of the conventional cell.", "In r²SCAN+rVV10, a gap as narrow as this crystal's is often half the real one, or less."], "on_the_method": {"known_error": "On compounds with a large volume per atom in our tests, it missed measured formation enthalpies by 0.06 eV per atom and volumes by 1.7% on average. Its competing phases and elements may have used any of our builds. Put on one zero, their energies agreed within 0.13 meV per atom in nine of ten, but about one magnetic run in fifty ended in another state."}}, "run_times": {"relaxation_and_ground_state": ["The learned potential PET-MAD, first guess at the structure, which DFT may not use (12 atoms): 9 s on 4 vCPUs (Intel Xeon).", "r²SCAN+rVV10 single point, 3 runs (12 atoms): from 13 s (60 k-points, light settings) to 15 s (36 k-points, spin-polarised) on 4 vCPUs (Intel Xeon), summing to 43 s.", "r²SCAN+rVV10 single point, 16 runs (spin-polarised): from 7 s (24 atoms, 30 k-points, light settings) to 39 s (12 atoms, 144 k-points) on 16 vCPUs, summing to 5.1 min.", "r²SCAN+rVV10 relaxation, 4 runs (12 atoms, spin-polarised): from 20 s to 47 s (both of those: 60 k-points, 6 steps) on 16 vCPUs (Intel Xeon), summing to 2.0 min.", "r²SCAN+rVV10 single point with band energies, 3 runs (12 atoms, 144 k-points, spin-polarised): from 32 s (bands at 15 k-points) to 60 s (bands at 133 k-points) on 16 vCPUs (Intel Xeon), summing to 2.1 min.", "Together these used 2.5 vCPU-hours."]}}